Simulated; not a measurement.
{"formula": "KNaZrS3", "space_group": "C2/c", "property": "electric field gradients and quadrupole couplings", "method": {"name": "r²SCAN+rVV10", "program": "dft", "known_error": "In our tests on 74 crystals, 83 quadrupole couplings of various elements lay typically 10% from the measured ones, and within 25% four times in five, though small ones can be far off."}, "notes": ["The gradients are for atoms at rest. Vzz is the tensor's principal value of largest size. A coupling is the size of eQVzz/h, for the isotope's tabulated quadrupole moment Q (Stone, IAEA, INDC(NDS)-0833, 2021). A site's number counts its element's sites in the structure's order.", "The remaining notes are on the crystal's structure and ground state.", "The gap in r²SCAN+rVV10 is typically 20 to 30% too narrow, by our tests."], "caution": "Some of these results are doubtful; see the notes after them.", "values": {"sites": {"K": {"Vzz_1e21_V_per_m2": 0.97, "asymmetry": 0.82, "isotope": "39K", "quadrupole_coupling_size_MHz": 1.41, "highest_NQR_line_MHz": 0.779}, "Na": {"Vzz_1e21_V_per_m2": -0.44, "asymmetry": 0.64, "Vzz_axis": "along b (towards a neighbouring S)", "isotope": "23Na", "quadrupole_coupling_size_MHz": 1.1, "highest_NQR_line_MHz": 0.584}, "Zr": {"Vzz_1e21_V_per_m2": -4.27, "asymmetry": 1.0, "isotope": "91Zr", "quadrupole_coupling_size_MHz": 18.2, "highest_NQR_line_MHz": 4.81}, "S1": {"Vzz_1e21_V_per_m2": 1.9, "asymmetry": 0.53, "isotope": "33S", "quadrupole_coupling_size_MHz": 3.18, "highest_NQR_line_MHz": 1.67}, "S2": {"Vzz_1e21_V_per_m2": 0.79, "asymmetry": 0.61, "isotope": "33S", "quadrupole_coupling_size_MHz": 1.33, "highest_NQR_line_MHz": 0.706}}}, "structure": {"cell": {"a": 6.92, "b": 13.68, "c": 6.751, "beta": 103.06}, "sites": [["K", "4e", 0, 0.2468, 0.25], ["Na", "4e", 0, 0.924, 0.25], ["Zr", "4e", 0, 0.555, 0.25], ["S", "4e", 0, 0.728, 0.25], ["S", "8f", 0.234, 0.4543, 0.5015]], "relaxed_in": "r²SCAN+rVV10", "starting_structure": "a calculated one, made by putting other elements into a structure from the Materials Project or the Crystallography Open Database and relaxing it with the learned potential PET-OMat"}, "ground_state": {"method": "r²SCAN+rVV10", "program": "dft", "energy_above_hull_meV_per_atom": 57, "magnetic_order": "none"}, "notes_on_the_results": {"notes": ["Where the asymmetry is near 1, Vzz's sign and axis say little."]}, "run_times": {"this_property": ["r²SCAN+rVV10 single point with electric field gradients (12 atoms, 135 k-points): 9 s on 16 vCPUs (Intel Xeon)."]}}